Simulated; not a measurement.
{"formula": "Cr2HfS4", "space_group": "C2/m", "property": "band gap", "method": {"name": "HSE06, without phonons or spin–orbit coupling", "program": "dft", "known_error": "In our tests HSE06 left no gap in two magnets that are measured to have one of about 1 eV or more."}, "notes": ["The calculation keeps the crystal's symmetry, so it could miss a gap that needs orbitals or charges to order, or atoms to pair.", "The remaining notes are on the crystal's structure and ground state.", "Without a U, r²SCAN can turn an insulating sulfide or selenide with moments into a metal, as r²SCAN did GaV₄S₈ in our tests, though most such metals had no gap in HSE06 either.", "r²SCAN can give a metal moments that are too large, or that the real one lacks, and can choose the wrong order.", "r²SCAN puts the magnetic metals Cr, Fe and Co too low in energy beside many of their compounds, so this crystal's energy above the hull may be too high."], "values": {"band_gap_eV": 0.0}, "structure": {"cell": {"a": 13.25, "b": 3.528, "c": 6.221, "beta": 117.56}, "sites": [["Cr", "4i", 0.263, 0, 0.279], ["Hf", "2a", 0, 0, 0], ["S", "4i", 0.1294, 0, 0.452], ["S", "4i", 0.3646, 0, 0.0258]], "relaxed_in": "r²SCAN", "starting_structure": "a guess, made by putting other elements into another crystal's structure, and relaxing or resizing it with learned potentials"}, "ground_state": {"method": "r²SCAN", "program": "dft", "energy_above_hull_meV_per_atom": 63, "band_gap_eV": 0.0, "band_gap_with_spin_orbit_eV": 0.0, "magnetic_order": "ferromagnetic"}, "notes_on_the_results": {"notes": ["Neither spin has a gap at the Fermi level in HSE06."]}, "run_times": {"this_property": ["HSE06 single point with band energies, 2 runs (7 atoms, 135 k-points, bands at 11 k-points, spin-polarised): 6.2 to 8.4 min each on 16 vCPUs (AMD EPYC).", "PBEsol+U single point, 2 runs (7 atoms, 30 k-points, spin-polarised): 3 s each on 4 vCPUs (AMD EPYC).", "PBEsol+U search for the lowest filling of the orbitals (7 atoms, 30 k-points, spin-polarised, light settings): 8 s on 4 vCPUs (AMD EPYC).", "Together these used 3.9 vCPU-hours."]}}